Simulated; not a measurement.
{"formula": "Li2PdO2", "space_group": "Immm", "property": "point defect", "of": {"defect": "F on O's site"}, "method": {"name": "HSE06 supercell at one k-point, with the atoms held where r²SCAN left them after a search in PBEsol, and corrected for its size", "program": "VASP 6.6.1, with our DFT code for the band gap and the permittivities, and pydefect 0.10.1 for the correction"}, "notes": ["Charges from +1 to −1 were calculated, in a supercell of 80 atoms whose images lie 9.6 Å apart. There, at one mean-value k-point, away from Γ, VASP relaxed twelve defect structures with PBEsol, and then, with r²SCAN, the best at each charge that the defect held. A relaxation stops, often at its first step in the second functional, once it is predicted to gain under 4 meV more in the first or 8 meV in the second, and that gain is counted. One that runs out of steps may have up to 50 meV left. The size correction (after Kumagai and Oba) uses a static permittivity of 5.7 to 14.4 by axis.", "Only the nearest neighbours are listed, so longer bonds may be left out.", "In such a compound of Pd, HSE06's gap may be too wide as well as too narrow, and the levels' depths err with it.", "The remaining notes are on the crystal's structure and ground state.", "In our tests on compounds of Rh, Ir, Pd, Pt or Au with oxygen or a halogen, the gap in r²SCAN was typically 30 to 50% narrower than HSE06's, which may itself be too wide."], "structure": {"cell": {"a": 2.991, "b": 3.743, "c": 9.203}, "sites": [["Li", "4i", 0, 0, 0.2992], ["Pd", "2a", 0, 0, 0], ["O", "4j", 0.5, 0, 0.1509]], "relaxed_in": "r²SCAN", "starting_structure": "a measured one from the Crystallography Open Database"}, "values": {"host_band_gap_eV": 3.2, "stable_charges": [1, 0, -1], "transition_levels": [{"charges": "+1/0", "above_valence_band_eV": 1.86, "below_conduction_band_eV": 1.34}, {"charges": "0/-1", "above_valence_band_eV": 2.42, "below_conduction_band_eV": 0.78}]}, "ground_state": {"method": "r²SCAN", "program": "our DFT code", "energy_above_hull_meV_per_atom": 0, "magnetic_order": "none"}, "notes_on_the_results": {"notes": ["VASP then ran HSE06 on three of the defect's structures and on the perfect cell, with the atoms held. Those are the states that were stable in r²SCAN or might become so, and the hybrid hasn't tested any other charge. The valence-band top is the perfect cell's highest level, moved by r²SCAN's step from its k-point to the true top, and the gap of 3.2 eV is HSE06's by our DFT code.", "As the Fermi level rises through the gap, the defect's charge goes from +1 to 0, then −1. (+1/0) lies 1.86 eV above the valence-band top and 1.34 eV below the conduction-band bottom. (0/−1) lies 2.42 eV above the valence-band top and 0.78 eV below the conduction-band bottom.", "Counting from the valence-band top, the study from r²SCAN's energies, in the same gap, has (+1/0) at 1.67 eV; (0/−1) at 2.27 eV.", "At a charge of +1, it has 4 Li at 1.97 to 2.14 Å and 2 Pd at 2.18 Å, where O had 4 Li at 1.93 to 2.02 Å and 2 Pd at 2.04 Å. At a charge of 0, with one unpaired electron and 72% of the atoms' spin on two Pd, it has 4 Li at 1.90 Å, where O had 4 Li at 1.93 to 2.02 Å and 2 Pd at 2.04 Å (of which 2 Pd are now 2.42 Å away), and lies 0.4 Å off the site. At a charge of −1, it has 4 Li at 1.76 to 1.84 Å, where O had 4 Li at 1.93 to 2.02 Å and 2 Pd at 2.04 Å (of which 2 Pd are now 2.78 Å away), and lies 0.9 Å off the site."], "on_the_method": {"known_error": "Twenty donors' levels were 0.13 eV from measured ones on average, but the eight deeper than 0.1 eV were 0.3 off and the worst 1.2."}}, "run_times": {"this_property": ["Our DFT code, r²SCAN single point (5 atoms, 200 k-points): 5 s on 4 vCPUs (AMD EPYC).", "Our DFT code, HSE06 single point with band energies (5 atoms, 243 k-points, bands at 6 k-points): 20 s on 16 vCPUs (AMD EPYC).", "Our DFT code, r²SCAN single point with band energies (5 atoms, 384 k-points, bands at 4 k-points): 7 s on 4 vCPUs (AMD EPYC).", "Our DFT code, r²SCAN DFPT Γ-point phonons, permittivity and Born charges with their ground state (5 atoms, 320 k-points, further k-points of its own for the field's response): 16 s on 16 vCPUs (AMD EPYC).", "pydefect, finite-size charge corrections, 13 runs: 2 to 3 s each on 4 vCPUs (AMD EPYC), summing to 36 s.", "Its runs, timed or not, include those on the perfect crystal, and the semilocal search for the defect's structures."]}}